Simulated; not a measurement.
{"formula": "LaRhAsN", "space_group": "P4/nmm", "property": "magnetic ground state among collinear orders", "method": {"name": "r²SCAN", "program": "dft", "known_error": "On metals with no moment on V to Ni or in an f shell in our tests, it told rightly whether a magnet has a net moment or is an antiferromagnet in 4 of 7, gave moments to 7 of 18 that have no magnetic order, and made weak magnets' moments several times too large. Its competing phases and elements may have used any of our builds. Put on one zero, their energies agreed within 0.13 meV per atom in nine of ten, but about one magnetic run in fifty ended in another state."}, "notes": ["The moments are spins alone, and a site's is that within a sphere whose radius is about 0.4 of its atom's shortest bond.", "The polarisation is averaged over about 0.1 eV."], "caution": "Some of these results are doubtful; see the notes after them.", "structure": {"origin_choice": 2, "cell": {"a": 3.984, "c": 8.604}, "sites": [["La", "2c", 0.25, 0.25, 0.3441], ["Rh", "2a", 0.75, 0.25, 0], ["As", "2c", 0.25, 0.25, 0.8389], ["N", "2c", 0.25, 0.25, 0.6211]], "relaxed_in": "r²SCAN", "starting_structure": "a calculated one from the Alexandria database"}, "values": {"magnetic_order": "ferromagnetic", "kind_of_order_is_decided_in_this_method": false, "net_moment_μB_per_formula_unit": 0.08, "magnetisation_T": 0.014, "site_moments_μB": {"Rh": 0.07}, "spin_polarisation_at_fermi_level_percent": 26, "list_of_orders": [{"order": "parallel spins", "energy_meV_per_magnetic_atom": 0}, {"order": "no moments", "energy_meV_per_magnetic_atom": 0.6}]}, "ground_state": {"method": "r²SCAN", "program": "dft", "energy_above_hull_meV_per_atom": 0}, "notes_on_the_results": {"notes": ["By their coarse meshes of k-points, the list's energies can be several meV off.", "The magnetic order is undecided, since the lowest states are too close to rank with confidence. The values are for one of them. DFT often gives a metal weak moments that the real one lacks, so this one's may not be real.", "This is the lowest state found from six collinear starts. The list's distances and energies, per Rh, are from rougher runs with fewer k-points, on the structure relaxed from parallel spins. With the full k-points, and relaxed only where that promised a gain, the best other state lies 0.8 meV per Rh higher."]}}